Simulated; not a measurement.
{"formula": "YAsO4", "space_group": "I4_1/amd", "property": "point defect", "of": {"defect": "As on Y's site"}, "method": {"name": "HSE06 supercell at one k-point, with the atoms held where r²SCAN left them after a search in PBEsol, and corrected for its size", "program": "VASP 6.6.1, with our DFT code for the band gap and the permittivities, and pydefect 0.10.1 for the correction"}, "notes": ["Charges from +2 to 0 were calculated, in a supercell of 48 atoms whose images lie 9.5 Å apart. There, at one mean-value k-point, away from Γ, VASP relaxed eleven defect structures with PBEsol, and then, with r²SCAN, the best at each charge that the defect held. A relaxation stops, often at its first step in the second functional, once it is predicted to gain under 4 meV more in the first or 8 meV in the second, and that gain is counted. One that runs out of steps may have up to 50 meV left. The size correction (after Kumagai and Oba) uses a static permittivity of 8.9 to 10.2 by axis.", "Only the nearest neighbours are listed, so longer bonds may be left out.", "The remaining notes are on the crystal's structure and ground state.", "The gap in r²SCAN is typically 20 to 30% too narrow, by our tests."], "caution": "Some of these results are doubtful; see the notes after them.", "values": {"host_band_gap_eV": 6.11, "stable_charges": [2, 0], "further_charges_may_be_stable": true, "transition_levels": [{"charges": "+2/0", "above_valence_band_eV": 0.81, "below_conduction_band_eV": 5.3}]}, "structure": {"origin_choice": 2, "cell": {"a": 7.067, "c": 6.297}, "sites": [["Y", "4a", 0, 0.75, 0.125], ["As", "4b", 0, 0.25, 0.375], ["O", "16h", 0, 0.0686, 0.2008]], "relaxed_in": "r²SCAN", "starting_structure": "a calculated one from the Materials Project"}, "ground_state": {"method": "r²SCAN", "program": "our DFT code", "energy_above_hull_meV_per_atom": 0, "magnetic_order": "none"}, "notes_on_the_results": {"notes": ["VASP then ran HSE06 on three of the defect's structures and on the perfect cell, with the atoms held. Those are the states that were stable in r²SCAN or might become so, and the hybrid hasn't tested any other charge. The valence-band top is the perfect cell's highest level, moved by r²SCAN's step from its k-point to the true top, and the gap of 6.1 eV is HSE06's by our DFT code.", "As the Fermi level rises through the gap, the defect's charge goes from +2 to 0. (+2/0) lies 0.81 eV above the valence-band top and 5.30 eV below the conduction-band bottom. It takes more than one electron at once, but there the charge +1 lies 0.02 eV higher, so near that a negative U isn't shown. No negative state was found to be stable in the gap.", "Counting from the valence-band top, the study from r²SCAN's energies, in the same gap, has (+2/+1) at 0.71 eV; (+1/0) at 1.03 eV.", "At a charge of +2, it has 6 O at 1.87 to 2.03 Å, where Y had 8 O at 2.30 to 2.42 Å (of which 2 O are now 3.06 to 3.11 Å away), and lies 0.5 Å off the site. At a charge of 0, it has 6 O at 2.02 to 2.39 Å, where Y had 8 O at 2.30 to 2.42 Å (of which 2 O are now 2.71 to 2.91 Å away), and lies 0.3 Å off the site.", "No run was made at a negative charge, since the search stops where PBEsol shows no level of the defect's own for more electrons, so such a state isn't ruled out.", "HSE06 often makes so wide a gap too narrow, by a few tenths of an eV or, in the widest, by over 2 eV, so levels may lie further from one edge or both than is given, and one just inside the true gap may be missed."], "on_the_method": {"known_error": "This sort of defect wasn't checked systematically, but donors' levels deeper than 0.1 eV were 0.3 eV from measured ones on average, and anion vacancies' 0.5 eV."}}, "run_times": {"this_property": ["Our DFT code, r²SCAN single point (12 atoms, 4×4×4 k-mesh): 3 s on 4 vCPUs (Intel Xeon 6975P-C).", "Our DFT code, HSE06 single point with band energies (12 atoms, 32 k-points, bands at 2 k-points): 23 s on 16 vCPUs (AMD EPYC).", "Our DFT code, r²SCAN single point with band energies (12 atoms, 5×5×5 k-mesh, bands at 4 k-points): 7 s on 4 vCPUs (AMD EPYC).", "Our DFT code, r²SCAN DFPT Γ-point phonons, permittivity and Born charges with their ground state (12 atoms, 4×4×4 k-mesh, further k-points of its own for the field's response): 17 s on 16 vCPUs (AMD EPYC).", "pydefect, finite-size charge corrections, 10 runs: 2 to 3 s each on 4 vCPUs, summing to 27 s.", "Its runs, timed or not, include those on the perfect crystal, and the semilocal search for the defect's structures."]}}